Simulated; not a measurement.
{"formula": "RbVWO6", "space_group": "P312", "property": "effective masses", "method": {"name": "r²SCAN without spin–orbit coupling or phonons, as the bare bands' conductivity masses, averaged over each edge's carriers at 300 K", "program": "The DFT code and BoltzTraP2 26.3.1", "known_error": "In our tests against HSE06 with spin–orbit coupling, r²SCAN's mean masses were 8% off for the electrons of 12 semiconductors and 13% off for the holes of nine, which were mostly too light."}, "notes": ["A carrier's mass is the harmonic mean over directions.", "The distance to the next band is the least at one k-point, among the states within 0.1 eV of the edge.", "Spin–orbit coupling on its heavy atoms can change the masses markedly.", "Values are capped at 50 mₑ. A heavier mass is only rough, and the interpolation's noise can make it far too light.", "Coordinates of k are in the reciprocal axes of the conventional cell.", "The remaining notes are on the crystal's structure and ground state.", "In our tests on thirteen oxides of pentavalent V, the gap in r²SCAN was from 13% narrower than the measured one to 30% wider, and more often wider."], "values": {"electron_mass_mₑ": 1.4, "electron_masses_by_direction_mₑ": {"in the ab plane": 0.93, "along c": "over 50"}, "electron_density_of_states_mass_mₑ": 4.8, "effective_density_of_conduction_states_at_300_K_per_cm3": 2.6e+20, "conduction_bottom_at": "near k = (0.33, 0.33, 0.17)", "distance_to_the_next_conduction_band_eV": 0.41, "hole_mass_mₑ": 1.7, "hole_masses_by_direction_mₑ": {"in the ab plane": 1.6, "along c": 1.8}, "hole_density_of_states_mass_mₑ": 1.6, "effective_density_of_valence_states_at_300_K_per_cm3": 5e+19, "valence_top_at": "Γ", "distance_to_the_next_valence_band_eV": 0.34}, "structure": {"cell": {"a": 5.109, "c": 6.218}, "sites": [["Rb", "1a", 0, 0, 0], ["V", "1d", "1/3", "2/3", 0.5], ["W", "1f", "2/3", "1/3", 0.5], ["O", "6l", 0.0059, 0.416, 0.6769]], "relaxed_in": "r²SCAN", "starting_structure": "a calculated one from the Alexandria database"}, "ground_state": {"method": "r²SCAN", "program": "dft", "energy_above_hull_meV_per_atom": 100, "magnetic_order": "none"}, "notes_on_the_results": {"notes": ["Electrons, whose edge lies at a point near k = (0.33, 0.33, 0.17): 0.93 mₑ in the ab plane and 480 along c, with a harmonic mean of 1.39. Their density-of-states mass, with all bands and valleys, is 4.81 mₑ. At the edge's own wavevector, the next band lies 0.52 eV higher. Among the states within 0.1 eV of the edge, that vertical distance falls to about 0.41 eV."]}, "run_times": {"this_property": ["r²SCAN single point with band energies, 3 runs (9 atoms, 81 k-points): from 5 s (bands at 1 k-point) to 31 s (bands at 179 k-points) on 4 vCPUs (Intel Xeon), summing to 50 s.", "r²SCAN single point with band energies, 3 runs (9 atoms, 81 k-points): from 10 s to 13 s (both of those: bands at 320 k-points) on 16 vCPUs, summing to 36 s.", "BoltzTraP2, band interpolation and Boltzmann transport (9 atoms, 4 bands, 435 irreducible k-points): 8 s on 4 vCPUs (Intel Xeon).", "Together these used 13 vCPU-minutes."]}}